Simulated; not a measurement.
{"series": "CHCHCHCC* → C2H2* + CHCC*, on the clean faces of conductors", "what_changes": "the face", "about": "These values are gathered from the members' own records, and the series may have further members that aren't given here. A pair of members is compared in the methods that have both. The methods disagree on it if two put it in opposite orders, each by more than any stated margin, and it's otherwise too close to tell if one is within that margin. Signs are counted likewise. A percentage is null where the mean size is within the margin. Agreement between methods doesn't show that they're right.", "quantities": [{"quantity": "the reaction's energy, in eV", "methods_and_checks": ["Plane-wave PAW DFT. rev-vdW-DF2 made the structures and vibrations, from starts that learned potentials proposed, and r²SCAN+rVV10, optB88-vdW and RPBE are single points on those structures. optB88-vdW is close kin to rev-vdW-DF2, so their agreement shows little, and RPBE has no dispersion, so it binds large fragments too weakly. A star marks what is adsorbed. Each fragment is alone in its cell on a clean face, where a film that grows is crowded and rough. Energies are electronic, with no zero-point energy unless they say so. Against 9 binding energies of H, O and small molecules on Ru, Rh and Ir, derived from measurements, the mean absolute error was 0.33 eV (29% of the mean size) in rev-vdW-DF2, 0.49 (43%) in r²SCAN+rVV10, 0.33 (29%) in optB88-vdW and 0.29 (25%) in RPBE. In rev-vdW-DF2, all of them were too strong. RPBE's error is mostly that of NH₃ and two alkanes, which it binds too weakly or not at all. In rev-vdW-DF2, 7 differences between them of over 0.2 eV (0.61 on average) were 25% off, and 100% had the right sign. So rev-vdW-DF2 missed our pass mark (0.2 eV and 25%, with differences under 50% off and 85% right in sign). Trends between faces are barely tested. No measured case had a halogen, a precursor or a large ligand, or was on Mo or a compound."], "members": [{"member": "HfN(100)", "rev-vdW-DF2": 0.96, "r²SCAN+rVV10": 0.67, "optB88-vdW": 0.81, "RPBE": 0.85}, {"member": "NbSi₂(10-12)", "note": "CHCC* moves an atom of the slab by 1.02 Å, so it doesn't simply lie on the face as that was cut.", "rev-vdW-DF2": 0.37, "r²SCAN+rVV10": 0.25, "optB88-vdW": 0.29, "RPBE": 0.23}], "agreement": {"margin": 0.05, "all methods but RPBE": {"on_each_member's_sign": {"agree": 2, "disagree": 0}, "on_each_pair's_order": {"agree": 1, "disagree": 0}}, "all methods": {"on_each_member's_sign": {"agree": 2, "disagree": 0}, "on_each_pair's_order": {"agree": 1, "disagree": 0}}, "r²SCAN+rVV10 against rev-vdW-DF2": {"on_each_member's_sign": {"agree": 2, "disagree": 0}, "on_each_pair's_order": {"agree": 1, "disagree": 0}, "mean_difference": -0.205, "mean_absolute_difference_as_percent_of_the_mean_size": 30.8, "mean_absolute_difference_in_changes_between_members_as_percent_of_their_mean_size": 28.8}, "optB88-vdW against rev-vdW-DF2": {"on_each_member's_sign": {"agree": 2, "disagree": 0}, "on_each_pair's_order": {"agree": 1, "disagree": 0}, "mean_difference": -0.115, "mean_absolute_difference_as_percent_of_the_mean_size": 17.3, "mean_absolute_difference_in_changes_between_members_as_percent_of_their_mean_size": 11.9}, "RPBE against rev-vdW-DF2": {"on_each_member's_sign": {"agree": 2, "disagree": 0}, "on_each_pair's_order": {"agree": 1, "disagree": 0}, "mean_difference": -0.125, "mean_absolute_difference_as_percent_of_the_mean_size": 18.8, "mean_absolute_difference_in_changes_between_members_as_percent_of_their_mean_size": 5.1}}}, {"quantity": "the barrier, as the rise from the reactants to the highest of them, the top and the products, in eV", "methods_and_checks": ["Plane-wave PAW DFT. rev-vdW-DF2 made the structures and vibrations, from starts that learned potentials proposed, and r²SCAN+rVV10, optB88-vdW and RPBE are single points on those structures. optB88-vdW is close kin to rev-vdW-DF2, so their agreement shows little, and RPBE has no dispersion, so it binds large fragments too weakly. A star marks what is adsorbed. Each fragment is alone in its cell on a clean face, where a film that grows is crowded and rough. Energies are electronic, with no zero-point energy unless they say so. Against 15 barriers of small molecules on Ru, Rh, Ir and NiAl, derived from measurements (three are those of functionals that match molecular beams, one of them RPBE), the mean absolute error was 0.41 eV (46% of the mean size) in rev-vdW-DF2, 0.50 (55%) in r²SCAN+rVV10, 0.35 (39%) in optB88-vdW and 0.16 (18%) in RPBE. On average rev-vdW-DF2 put the 7 from the gas 0.56 eV (77%) too low, the 5 splittings on the surface 0.29 eV (31%) too low and the 3 recombinations 0.28 eV (22%) too high. In rev-vdW-DF2, 29 differences between them of over 0.2 eV (0.87 on average) were 58% off, and 86% had the right sign. So rev-vdW-DF2 missed our pass mark (0.2 eV and 25%, with differences under 50% off and 85% right in sign). RPBE met it. Trends between faces are barely tested. No measured case had a halogen, a precursor or a large ligand, or was on Mo or a silicide."], "members": [{"member": "HfN(100)", "rev-vdW-DF2": 1.2, "r²SCAN+rVV10": 1.03, "optB88-vdW": 1.15, "RPBE": 1.33}, {"member": "NbSi₂(10-12)", "note": "CHCC* moves an atom of the slab by 1.02 Å, so it doesn't simply lie on the face as that was cut. ", "rev-vdW-DF2": 1.68, "r²SCAN+rVV10": 1.77, "optB88-vdW": 1.68, "RPBE": 1.63}], "agreement": {"margin": 0.05, "all methods but RPBE": {"on_each_member's_sign": {"agree": 2, "disagree": 0}, "on_each_pair's_order": {"agree": 1, "disagree": 0}}, "all methods": {"on_each_member's_sign": {"agree": 2, "disagree": 0}, "on_each_pair's_order": {"agree": 1, "disagree": 0}}, "r²SCAN+rVV10 against rev-vdW-DF2": {"on_each_member's_sign": {"agree": 2, "disagree": 0}, "on_each_pair's_order": {"agree": 1, "disagree": 0}, "mean_difference": -0.04, "mean_absolute_difference_as_percent_of_the_mean_size": 9.0, "mean_absolute_difference_in_changes_between_members_as_percent_of_their_mean_size": 54.2}, "optB88-vdW against rev-vdW-DF2": {"on_each_member's_sign": {"agree": 2, "disagree": 0}, "on_each_pair's_order": {"agree": 1, "disagree": 0}, "mean_difference": -0.025, "mean_absolute_difference_as_percent_of_the_mean_size": 1.7, "mean_absolute_difference_in_changes_between_members_as_percent_of_their_mean_size": 10.4}, "RPBE against rev-vdW-DF2": {"on_each_member's_sign": {"agree": 2, "disagree": 0}, "on_each_pair's_order": {"agree": 1, "disagree": 0}, "mean_difference": 0.04, "mean_absolute_difference_as_percent_of_the_mean_size": 6.3, "mean_absolute_difference_in_changes_between_members_as_percent_of_their_mean_size": 37.5}}}]}